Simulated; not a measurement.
{"formula": "SmAlO3", "space_group": "Pnma", "property": "relaxed structure and ground state", "method": {"name": "BLYP", "program": "our DFT code", "in_general": "The crystal is relaxed with density functional theory in our DFT code, a plane-wave PAW code, using BLYP, a GGA functional, with spin. DFT starts from a learned potential's guess (PET-MAD or PET-OMat) where that lies near the starting structure, and from the starting structure too where the guess goes far. A few collinear magnetic orders are tried wherever a moment survives, and the relaxation keeps the starting symmetry unless such an order lowers it. All this is at 0 K, for perfectly ordered crystals, without zero-point energy, spin–orbit coupling, a Hubbard U or long-range dispersion forces.", "caveats": ["Holding 4f in the core can leave false steps in formation energy against La and Lu, which keep it in the valence. We haven't measured them in BLYP. A frozen 4f shell overstates the lanthanides' contraction. In our r²SCAN tests against measured cells, insulators' volumes were typically 2% too large with Pr or Nd and 1 to 2% too small with Dy to Tm, against 0.5% too large with Y, La or Lu.", "Our PAW files hold the 4f electrons of Sm in the core, as those of a trivalent ion, so its 4f moments and levels are left out unless a method treats that shell by name."]}, "notes": ["Sm is calculated as trivalent, with its 4f electrons held in the core, so their moment and levels are left out. Its PAW file is pslibrary's, regenerated by Quantum ESPRESSO 7.5's atomic code with an added f projector that was set by agreement with VASP.", "Holding 4f in the core can leave false steps in formation energy against La and Lu, which keep it in the valence. We haven't measured them in BLYP. A frozen 4f shell overstates the lanthanides' contraction. In our r²SCAN tests against measured cells, insulators' volumes were typically 2% too large with Pr or Nd and 1 to 2% too small with Dy to Tm, against 0.5% too large with Y, La or Lu."], "values": {"volume_Å3_per_atom": 11.06, "density_g_per_cm3": 6.76, "formation_energy_eV_per_atom": -3.384, "band_gap_eV": 4.96, "least_direct_gap_eV": 4.97, "magnetic_order_without_4f_moments": "none"}, "structure": {"cell": {"a": 5.423, "b": 7.611, "c": 5.361}, "sites": [["Sm", "4c", 0.039, 0.25, 0.4909], ["Al", "4a", 0, 0, 0], ["O", "4c", 0.4846, 0.25, 0.573], ["O", "8d", 0.2166, 0.5391, 0.7175]], "relaxed_in": "BLYP", "starting_structure": "a measured one from the Crystallography Open Database", "before_relaxation": {"space_group": "Pnma", "cell": {"a": 5.29, "b": 7.474, "c": 5.291}, "sites": [["Sm", "4c", 0.024, 0.25, 0.495], ["Al", "4a", 0, 0, 0], ["O", "4c", 0.4903, 0.25, 0.5644], ["O", "8d", 0.223, 0.5335, 0.7234]]}}, "measured": ["Measured at an unlisted temperature: a = 5.290 Å, b = 7.474 Å and c = 5.291 Å (Marezio et al., Journal of Solid State Chemistry 4, 11, 1972; COD 1524853). The relaxed volume is 5.8% larger. In the measured cell, the relaxed fractional coordinates put every atom within 0.09 Å of its measured place."], "notes_on_the_results": {"notes": ["Relaxed SmAlO₃: space group Pnma, 20 atoms in the primitive cell, 11.06 Å³ per atom, 6.76 g/cm³", "Neighbours: Sm has 10 O (8 at 2.36 to 2.69 and 2 at 3.04 Å) [2 more O at 3.22 Å]. Al has 6 O (4 at 1.94 and 2 at 1.95 Å) [AlO₆ octahedron]. O1 has 2 Al at 1.94 Å (156° apart) and 4 Sm (1 at 2.36, 1 at 2.46 and 2 at 3.04 Å). O2 has 2 Al at 1.94 and 1.95 Å (157° apart) and 3 Sm (1 at 2.40, 1 at 2.55 and 1 at 2.69 Å). The shortest Sm–Al distance is 3.14 Å, Sm–Sm 3.74 Å and Al–Al 3.81 Å.", "Formation energy: −3.384 eV per atom, from rhombohedral Sm (space group R-3m), fcc Al (space group Fm-3m) and O₂ molecules.", "Magnetism: no moments survive from a start with parallel spins. Sm's 4f moment is left out, since its 4f electrons are held in the core.", "Band gap (BLYP): 4.96 eV, indirect, from the zone-boundary point k = (0.5, 0, 0.5) to Γ. The least direct gap is 4.97 eV, at Γ. Here k is in the reciprocal axes of the conventional cell."]}, "run_times": {"this_calculation": ["The learned potential PET-OMat, first guess at the structure, which DFT may not use (20 atoms): 14 s on 4 vCPUs (AMD EPYC).", "Our DFT code, BLYP single point, 2 runs (20 atoms): 7 s (200 k-points) and 8 s (54 k-points, spin-polarised) on 4 vCPUs (AMD EPYC).", "Our DFT code, BLYP relaxation (20 atoms, 54 k-points, 7 steps): 24 s on 4 vCPUs (AMD EPYC).", "Our DFT code, BLYP single point with band energies, 2 runs (20 atoms, 36 k-points): 5 s (bands at 18 k-points) and 10 s (bands at 72 k-points) on 4 vCPUs (AMD EPYC).", "Together these used 4.5 vCPU-minutes."]}}